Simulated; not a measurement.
{"formula": "MnF2", "space_group": "P4_2/mnm", "property": "the optical frequencies, with the atoms that move in each", "method": {"name": "lattice dynamics at Γ, starting from the crystal as relaxed in PBEsol", "program": "our DFT code", "run_in": "PBEsol", "as_run": ["Our DFT code calculated the vibrations at Γ by perturbation theory in PBEsol, for the relaxed crystal, in its magnetic order."], "in_general": "The harmonic frequencies at the zone centre of the primitive cell are calculated in the ground state's own method and magnetic order, for a metal or an insulator. They leave out the longitudinal shift, anharmonicity and the rest of the zone, so they can't show that a crystal is stable. Against 15 or more crystals' measurements, r²SCAN's and HSE06's highest frequency was typically 2 or 3% off, more if soft. Our DFT code gives the force constants, or VASP the forces on displaced atoms, from which our own scripts take them. The scripts impose the crystal's symmetry and the acoustic sum rule, and find the modes."}, "notes": ["Our DFT code calculated the vibrations at Γ by perturbation theory in PBEsol, for the relaxed crystal, in its magnetic order."], "values": {"lowest_optical_vibration_at_Γ_in_cm⁻¹": 58, "highest_vibration_at_Γ_without_the_longitudinal_shift_in_cm⁻¹": 452}, "structure": {"cell": {"a": 4.854, "c": 3.273}, "sites": [["Mn", "2a", 0, 0, 0], ["F", "4f", 0.3031, 0.3031, 0]], "relaxed_in": "PBEsol", "starting_structure": "a measured one from the Crystallography Open Database"}, "notes_on_the_results": {"notes": ["Optical vibrations at Γ in cm⁻¹, each with the element that has the largest share of its kinetic energy: 58 (100% F), 110 (78% Mn), 148 (×2, 75% F), 212 (100% F), 213 (×2, 100% F), 248 (×2, 98% Mn), 256 (59% F), 301 (78% F), 303 (100% F), 347 (×2, 83% F), 452 (100% F). In a polar crystal these are the transverse frequencies.", "Each element's frequency in cm⁻¹, if one of its atoms moved in every primitive cell, all in step, with the other atoms held, as a root mean square over sites and directions: Mn 196 and F 255. That leaves out the forces between an atom and its own copies, the nearest 3.3 Å away, so an atom that moved alone could be far faster. The root mean square of all the frequencies at Γ, with the three acoustic ones as zero, is 237 cm⁻¹."]}, "run_times": {"this_calculation": ["Our DFT code, PBEsol DFPT Γ-point phonons with their ground state (6 atoms, 180 k-points, spin-polarised): 28 s on 16 vCPUs (Intel Xeon)."]}}